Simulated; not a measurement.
{"formula": "In3AlSb4", "space_group": "P-43m", "property": "point defect", "of": {"defect": "Al on In's site"}, "method": {"name": "r²SCAN+rVV10 supercell at one k-point, searched from several starting structures in PBEsol, corrected for its size, and set against HSE06's band edges", "program": "VASP 6.6.1, with our DFT code for the band edges and the permittivity, and pydefect 0.10.1 for the correction", "known_error": "This sort of defect wasn't checked systematically, but donors' levels deeper than 0.1 eV were 0.4 eV from measured ones on average, and anion vacancies' 0.6 eV; formation energies were 0.5 eV off for Schottky and Frenkel pairs, nearly all in halides, and a like calculation of neutral oxygen vacancies was 0.8 eV off."}, "notes": ["Charges from +2 to −2 were calculated, in a supercell of 48 atoms whose images lie 11.1 Å apart. There, at one mean-value k-point, away from Γ, VASP relaxed 13 defect structures with PBEsol, and then, with r²SCAN+rVV10, the best at each charge that the defect held. A relaxation stops, often at its first step in the second functional, once it is predicted to gain under 4 meV more in the first or 8 meV in the second, and that gain is counted. One that runs out of steps may have up to 50 meV left. The size correction (after Kumagai and Oba) uses a static permittivity of 15.2.", "An electron that might trap itself beside it wasn't sought. Only the nearest neighbours are listed, so longer bonds may be left out.", "The remaining notes are on the crystal's structure and ground state.", "Without spin–orbit coupling, a narrow gap in r²SCAN+rVV10 of a compound of Sb, Te, Hg or Tl can be too wide as well as too narrow.", "With spin–orbit coupling a gap in r²SCAN+rVV10 is usually too narrow, so it needn't be nearer the real one than the gap without."], "caution": "Some of these results are doubtful; see the notes after them.", "values": {"host_band_gap_eV": 0.84, "stable_charges": [0], "transition_levels": [], "formation_energy_with_fermi_level_at_valence_band_top_eV": {"0": 0.06}, "formation_energy_with_fermi_level_in_mid_gap_eV": 0.06, "growth_for_these_energies": {"favours_the_defect": "most", "chemical_potentials_from_elements_at_0_K_eV": {"Al": -0.48, "In": -0.4}, "in_equilibrium_with": ["the phases into which the crystal would decompose, in its place", "solid InAlSb₂ from Alexandria"]}}, "structure": {"cell": {"a": 6.427}, "sites": [["In", "3c", 0, 0.5, 0.5], ["Al", "1a", 0, 0, 0], ["Sb", "4e", 0.2415, 0.2415, 0.2415]], "relaxed_in": "r²SCAN+rVV10", "starting_structure": "an ordered model of a disordered alloy, made by putting other elements into a structure from the Materials Project or the Crystallography Open Database and relaxing it with the learned potential PET-OMat"}, "ground_state": {"method": "r²SCAN+rVV10", "program": "our DFT code", "energy_above_hull_meV_per_atom": 6, "magnetic_order": "none"}, "notes_on_the_results": {"notes": ["Aligned by the mean electrostatic potential, HSE06's valence-band top lies 0.14 eV below r²SCAN+rVV10's, and its conduction-band bottom 0.10 eV above r²SCAN+rVV10's, whose gap is 0.59 eV with the supercell's settings. These values leave out spin–orbit coupling, which narrows the ground state's gap by 0.21 eV. Unless it is said below, a deep level stays put while those edges move, so its depth changes by that edge's shift.", "The defect is neutral at every Fermi level, with no level in the gap.", "At a charge of 0, it has 4 Sb at 2.69 Å, where In had 4 Sb at 2.82 Å.", "These energies put the crystal 6 meV per atom above its competing phases of other formulas, which is within the functional's error, so it is taken as level with them, which narrows the chemical potentials' range or fixes them.", "With the Fermi level at the valence-band top, the formation energy is 2.15 eV at a charge of +2. By these runs that charge is never stable, and in a larger cell the defect may not keep it.", "The remaining notes are on the crystal's structure and ground state.", "Another structure of this formula, one built by analogy with a form of In₃GaSb₄, in space group I-42m, lies 5 meV per atom below the crystal."]}, "run_times": {"this_property": ["Our DFT code, r²SCAN single point, 2 runs (8 atoms): 11 s (32 k-points) and 18 s (128 k-points) on 4 vCPUs (Intel Xeon).", "Our DFT code, r²SCAN single point with band energies, 3 runs (8 atoms, 5×5×5 k-mesh): from 14 s (bands at 4 k-points) to 20 s (bands at 36 k-points) on 4 vCPUs (Intel Xeon), summing to 49 s.", "Our DFT code, HSE06 single point with band energies (8 atoms, 54 k-points, bands at 2 k-points): 29 s on 16 vCPUs (AMD EPYC).", "Our DFT code, r²SCAN DFPT Γ-point phonons, permittivity and Born charges with their ground state (8 atoms, 128 k-points, 128-point k-mesh for the density and further k-points of its own for the field's response): 39 s on 16 vCPUs (AMD EPYC).", "pydefect, finite-size charge corrections, 13 runs: 2 to 3 s each on 4 vCPUs (Intel Xeon), summing to 27 s.", "Its runs, timed or not, include those on the perfect crystal, and any on an element, but not those behind its hull of competing phases."]}}